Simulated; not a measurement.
{"formula": "Ba6SrPt", "space_group": "C2/m", "property": "magnetic moments under pressure", "method": {"name": "r²SCAN, from cells of slightly less and more volume with the shape and atoms relaxed, at 0 K", "program": "dft", "known_error": "In our tests of r²SCAN on three strongly magnetic metals, the net moment's fall with pressure was within 12% of the measured one in two of them, but three times too small in YFe₂, and in 29 crystals whose d ln m/d ln V was 1 or more, another meta-GGA found no magnetic order in half, and typically differed by a factor of two in the rest."}, "notes": ["The values leave out spin–orbit coupling.", "The remaining notes are on the crystal's structure and ground state.", "r²SCAN can give a metal moments that are too large, or that the real one lacks, and can choose the wrong order."], "caution": "Some of these results are doubtful; see the notes after them.", "structure": {"cell": {"a": 10.776, "b": 12.22, "c": 7.716, "beta": 110.62}, "sites": [["Ba", "4i", 0.2323, 0, 0.6345], ["Ba", "8j", 0.0961, 0.3264, 0.7918], ["Sr", "2a", 0, 0, 0], ["Pt", "2b", 0, 0.5, 0]], "relaxed_in": "r²SCAN", "starting_structure": "a calculated one from the Alexandria database"}, "values": {"log_moment_slope_with_log_volume": null, "hydrostatic_bulk_modulus_GPa": null}, "ground_state": {"method": "r²SCAN", "program": "dft", "energy_above_hull_meV_per_atom": 72, "magnetic_order": "ferromagnetic", "kind_of_order_is_decided_in_this_method": false}, "notes_on_the_results": {"notes": ["Those differ slightly, which adds to the error of any difference between the runs, and can by itself fail a check.", "Under pressure the cell's shape doesn't follow smoothly, so the numbers that follow may be far off, and don't count as results. With 2% less and more volume (steps of 0.02 in ln V), and the shape and atoms relaxed, in the same magnetic order, the pressure changes by +0.17 and −0.16 GPa, which is a bulk modulus of 8.2 GPa. Each 1% of volume changes a by 0.49%, b by 0.31% and c by 0.23%, and the angles too. The integral of the spin density's size, which is 0.38 μB per atom, changes by −28.56% when squeezed and by −1.31% when stretched, but some spins turn over, so no slope is given.", "Its elastic constants didn't settle whether the structure is mechanically stable, and these results are for it with its symmetry kept.", "The remaining notes are on the crystal's structure and ground state.", "The magnetic order is undecided, since no order with opposed spins was tried."]}, "run_times": {"this_property": ["r²SCAN relaxation in a fixed cell, 10 runs (8 atoms, 200 k-points, spin-polarised): from 84 s (1 step) to 9.8 min (3 steps) on 16 vCPUs (Intel Xeon), summing to 41 min.", "r²SCAN relaxation in a fixed cell, 2 runs (8 atoms, 200 k-points, spin-polarised): 11 min (6 steps) and 15 min (5 steps) on 16 vCPUs (Intel Xeon).", "Together these used 18 vCPU-hours."]}}